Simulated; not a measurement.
{"formula": "LaAuIn4", "space_group": "Cmcm", "property": "relaxed structure and formation energy", "method": {"name": "r²SCAN", "program": "our DFT code", "known_error": "On alloys and other crystals with few anions or none in our tests, it missed measured formation enthalpies by 0.05 eV per atom and volumes by 1.5% on average. Its competing phases and elements may have used any of our builds. Put on one zero, their energies agreed within 0.13 meV per atom in nine of ten, but about one magnetic run in fifty ended in another state."}, "notes": ["The values with spin–orbit coupling rest on a further run, with no atom moved. All the others leave it out. In our tests on six compounds, our DFT code and VASP differed by 0.01 eV per atom on average in the coupling's effect on the formation energy.", "The hull is built from a list of measured and predicted phases of these elements, in the same method. Most of those were relaxed by a learned potential and then loosely by DFT, which in a few left the potential's cell as it was.", "In our tests the cohesive energies of 22 transition metals missed by 0.4 eV per atom on average, and a compound carries its elements' errors in proportion.", "The states at the Fermi level are averaged over about 0.1 eV.", "A label such as In1 counts that element's sites, in the structure's order.", "The formation energy is relative to double hcp La, fcc Au and tetragonal In."], "caution": "Some of these results are doubtful; see the notes after them.", "values": {"formation_energy_eV_per_atom": -0.519, "energy_above_hull_meV_per_atom": 18, "cohesive_energy_eV_per_atom": 3.34, "band_gap_eV": 0.0, "states_at_fermi_level_per_eV_per_atom": 0.38, "unenhanced_sommerfeld_coefficient_mJ_per_K2_per_mol_of_atoms": 0.89, "density_g_per_cm3": 8.77, "volume_Å3_per_atom": 25.1, "magnetic_order": "none", "formation_energy_with_spin_orbit_eV_per_atom": -0.53, "band_gap_with_spin_orbit_eV": 0.0, "states_at_fermi_level_with_spin_orbit_per_eV_per_atom": 0.38, "dimensions_of_bonding": 3, "is_polar": false, "nearest_neighbours_Å": {"Au–In": 2.76, "In–In": 3.06, "La–In": 3.2}, "neighbours": {"La": "13 In at 3.20 to 3.88 Å and 2 Au at 3.58 Å", "Au": "7 In (1 at 2.76, 2 at 2.78 and 4 at 2.87 Å) and 2 La at 3.58 Å", "In1": "6 In (2 at 3.16 and 4 at 3.20 Å) and 4 La at 3.59 Å", "In2": "1 Au at 2.76 Å, 8 In (4 at 3.20 and 4 at 3.37 Å) and 3 La (1 at 3.20 and 2 at 3.86 Å) [distorted cuboctahedron]", "In3": "3 Au (1 at 2.78 and 2 at 2.87 Å), 6 In at 3.06 to 3.42 Å and 3 La (2 at 3.40 and 1 at 3.88 Å)"}, "lowest_mixture_of_other_formulas": [{"formula": "LaIn3", "space_group": "P6_3/mmc", "share_of_atoms": 0.444, "formation_energy_eV_per_atom": -0.598, "structure_is_by_analogy": true}, {"formula": "LaAu2In4", "space_group": "Pnma", "share_of_atoms": 0.389, "formation_energy_eV_per_atom": -0.563, "structure_is_from": "the Materials Project"}, {"formula": "AuIn2", "space_group": "Fm-3m", "share_of_atoms": 0.167, "formation_energy_eV_per_atom": -0.312, "structure_is_from": "the Materials Project"}], "energy_above_that_mixture_meV_per_atom": 18}, "structure": {"cell": {"a": 4.58, "b": 17.417, "c": 7.552}, "sites": [["La", "4c", 0, 0.3845, 0.25], ["Au", "4c", 0, 0.7264, 0.25], ["In", "4a", 0, 0, 0], ["In", "4c", 0, 0.5682, 0.25], ["In", "8f", 0, 0.18, 0.0474]], "relaxed_in": "r²SCAN", "before_relaxation": {"source": "a calculated one from the Alexandria database", "space_group": "P2_1/m", "cell": {"a": 4.591, "b": 7.669, "c": 9.022, "beta": 104.07}, "sites": [["La", "2e", 0.3787, 0.25, 0.7637], ["Au", "2e", 0.7257, 0.25, 0.4517], ["In", "2a", 0, 0, 0], ["In", "2e", 0.5648, 0.25, 0.1328], ["In", "4f", 0.1802, 0.0462, 0.3589]]}}, "notes_on_the_results": {"notes": ["DFT reaches this structure both by itself and after a learned potential has taken the relaxation's first steps. No distortion of lower symmetry was looked for, except any that an order of spins or orbitals brings, so the crystal may be unstable against one.", "The crystal's relaxation began in space group P2_1/m with 12 atoms in the primitive cell, and ended within 0.03 Å of the higher symmetry of space group Cmcm.", "Another structure of this formula, one from Alexandria in space group P2_1/m, lies 1 meV per atom above the crystal, which counts as a tie, and has nearly the same volume.", "No lower state came from starting with parallel or opposed spins."]}, "run_times": {"relaxation_and_ground_state": ["The learned potential PET-MAD, first guess at the structure, which DFT may not use (12 atoms): 11 s on 4 vCPUs (Intel Xeon).", "Our DFT code, r²SCAN single point, 4 runs (12 atoms): from 17 s (128 k-points, light settings) to 23 s (36 k-points, spin-polarised) on 4 vCPUs (AMD EPYC), summing to 80 s.", "Our DFT code, r²SCAN single point, 8 runs (spin-polarised, light settings): from 10 s (12 atoms, 112 k-points) to 27 s (24 atoms, 56 k-points) on 16 vCPUs (AMD EPYC), summing to 2.6 min.", "Our DFT code, r²SCAN relaxation, 3 runs (12 atoms): from 14 s (54 k-points, 5 steps) to 22 s (330 k-points, 4 steps) on 16 vCPUs (AMD EPYC), summing to 57 s.", "Our DFT code, r²SCAN single point with band energies (12 atoms, 162 k-points, bands at 240 k-points): 21 s on 16 vCPUs (AMD EPYC).", "Our DFT code, r²SCAN single point with density of states (12 atoms, 72 k-points, 576-point k-mesh for the density of states): 13 s on 16 vCPUs (AMD EPYC).", "Our DFT code, r²SCAN+SOC single point with density of states (12 atoms, 72 k-points, 576-point k-mesh for the density of states): 68 s on 16 vCPUs (Intel Xeon).", "Together these used 90 vCPU-minutes."]}}